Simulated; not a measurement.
{"formula": "Ba2Au2HgH6", "space_group": "C2/m", "property": "spin–orbit splittings at the band edges", "method": {"name": "r²SCAN with spin–orbit coupling", "program": "dft", "known_error": "In our tests on 11 semiconductors with no atom heavier than tellurium, r²SCAN's split-off energies were typically 5% under the measured ones (in Carrier and Wei, arXiv:cond-mat/0403409), while its gaps are usually too narrow, and its spin splittings have had only one test against measurement (Sakano et al., arXiv:1205.3005)."}, "notes": ["The bands, and so the gap, were made self-consistent with spin–orbit coupling, with no atom moved.", "The crystal has an inversion, which with time reversal keeps every level twofold, so no band's spins are split.", "Coordinates of k are in the reciprocal axes of the conventional cell."], "caution": "The crystal's structure or ground state is in some doubt; see the notes after the results.", "structure": {"cell": {"a": 11.016, "b": 5.276, "c": 7.954, "beta": 121.71}, "sites": [["Ba", "4i", 0.2139, 0, 0.7425], ["Au", "4i", 0.4856, 0, 0.6746], ["Hg", "2a", 0, 0, 0], ["H", "4i", 0.3124, 0, 0.1397], ["H", "8j", 0.0483, 0.192, 0.3557]], "relaxed_in": "r²SCAN", "starting_structure": "a calculated one from the Alexandria database"}, "values": {"r²SCAN_gap_without_the_coupling_eV": 0.88, "r²SCAN_gap_with_the_coupling_eV": 0.79, "valence_top_at": "near k = (0.52, 0.16, −0.44)", "conduction_bottom_at": "zone-boundary point k = (0.5, 0.5, 0)", "valence_spin_splitting_meV": 0, "valence_spin_splitting_coefficient_α_eV_Å": 0, "conduction_spin_splitting_meV": 0, "conduction_spin_splitting_coefficient_α_eV_Å": 0}, "ground_state": {"method": "r²SCAN", "program": "dft", "energy_above_hull_meV_per_atom": 50, "magnetic_order": "none"}, "notes_on_the_results": {"notes": ["Without the coupling, neither edge is a threefold level that lies clear of the other bands, so no split-off energy is given.", "The remaining notes are on the crystal's structure and ground state.", "Without spin–orbit coupling, a narrow gap in r²SCAN of a compound of Sb, Te, Hg or Tl can be too wide as well as too narrow."]}, "run_times": {"this_property": ["r²SCAN+SOC single point with band energies (11 atoms, 100 k-points, with a search for the band edges over many further k-points): 21 s on 16 vCPUs (Intel Xeon)."]}}